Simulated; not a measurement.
{"formula": "Hf3TiN4", "space_group": "R-3m", "property": "optical response and colour of a metal", "method": {"name": "r²SCAN", "program": "dft", "known_error": "In our tests on 21 metals, its reflectance near 633 nm missed the measured one by 4 percentage points in the median, but by 19 to 28 in copper, TiN and AuAl₂, and in an earlier test by 38 in VN."}, "notes": ["The spectrum is that of independent particles, without local fields or spin–orbit coupling. The free electrons' damping isn't calculated, but taken as 0.1 eV. The transitions between bands are smeared by 0.1 eV, and their lifetimes, which would smooth peaks and dips, are left out.", "A reflectance is a flat surface's at normal incidence, and the colour is that of its mirror reflection in daylight. They and ε are means over polarisations. The film is free-standing and has that mean ε, and the sunlight is AM1.5G. The sphere is far smaller than the wavelength, and a value for a range is a mean over photon energy.", "The lowest plasmon is taken as the first energy at which ε₁ rises through zero with an ε₂ under 2, or under 5 if that zero is sharp. The strongest peak of energy loss can lie far higher."], "structure": {"cell": {"a": 3.161, "c": 30.784}, "sites": [["Hf", "3a", 0, 0, 0], ["Hf", "6c", 0, 0, 0.2471], ["Ti", "3b", 0, 0, 0.5], ["N", "6c", 0, 0, 0.1274], ["N", "6c", 0, 0, 0.3764]], "relaxed_in": "r²SCAN", "starting_structure": "a calculated one from the Alexandria database"}, "values": {"unscreened_plasma_energy_of_free_electrons_eV": 7.06, "least_unscreened_plasma_energy_over_polarisations_eV": 6.61, "polarisation_of_plasmon_and_onset": "none, as they are those of the mean ε", "lowest_plasmon_eV": 3.35, "interband_onset_eV": null, "width_of_clear_window_above_plasmon_eV": 0.0, "reflectance_percent": {"450 nm": 71, "550 nm": 87, "633 nm": 92, "650 nm": 92}, "permittivity_at_633_nm": {"ε1": -14, "ε2": 2.6}, "interband_ε2": {"0.5 eV": 100, "0.75 eV": 26, "1 eV": 10, "1.25 eV": 5.5, "1.5 eV": 3.6, "2 eV": 1.9, "3 eV": 1.4, "5 eV": 3.4}, "plasmonic_quality_−ε1/ε2_at_633_nm": 5.6, "colour_CIELAB": {"L*": 95, "a*": -1, "b*": 12, "C*": 12}, "sunlight_absorbed_by_an_opaque_piece_percent": 14, "daylight_through_a_10_nm_film_percent": 61, "width_of_hyperbolic_range_eV": 0.0, "absorption_of_a_small_sphere_in_water_um2_per_um3": {"400 to 700 nm": 61, "700 to 1350 nm": 0.94}, "mean_interband_ε2_from_800_to_2500_nm": 20}, "ground_state": {"method": "r²SCAN", "program": "dft", "energy_above_hull_meV_per_atom": 43, "magnetic_order": "none"}, "notes_on_the_results": {"notes": ["The free electrons' plasma energy is 7.06 eV (7.3 across c and 6.6 along c). With the transitions between bands, the lowest plasmon lies at 3.35 eV, where the mean ε₁ rises through zero and ε₂, with the free electrons' part, is 1.6. By axis, the lowest plasmons are: 3.32 eV across c and 3.41 eV along c.", "The mean ε₂ of the transitions between bands is already over 1 at 0.3 eV, the lowest energy that is looked at, so no onset is given. It is over 1 at the plasmon, so no clear window, in which it would stay under 1, opens there.", "Between 0.5 and 5 eV, a small sphere of it in water absorbs with its most prominent peak at 2.86 eV, where its cross-section for each volume is 175 μm² per μm³ and ε is −3.5 + 1.4i for the polarisation that absorbs most. The sphere's plasmon needs ε₁ near −3.5 and a small ε₂.", "From 3.33 eV to 3.40 eV, ε₁ is negative for one polarisation and positive for another. But to count as hyperbolic it has to be larger in size than ε₂ in both, and no such range is 0.05 eV wide. Within that stretch it comes nearest at 3.37 eV, where ε is 0.26 + 1.6i across c and −0.20 + 1.4i along c."]}, "run_times": {"this_property": ["r²SCAN single point with independent-particle optics (8 atoms, 784 k-points, 50 empty bands): 47 min on 4 vCPUs (AMD EPYC)."]}}